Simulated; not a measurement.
{"formula": "RbOsO4F", "space_group": "C2/m", "property": "refractive index and optical absorption", "method": {"name": "r²SCAN by independent particles, moved to HSE06's gap, without excitons, local fields, phonons or spin–orbit coupling", "program": "dft", "known_error": "In our tests on 54 crystals with direct gaps over 1.2 eV, it missed the refractive index measured below the gap by 3% on average, while Abbe numbers were about a quarter too high, and absorption near the edge was often only half the measured."}, "notes": ["If p, d or f levels of Os form a band edge, spin–orbit coupling mixes them, which can brighten a weak or forbidden transition, though not one that parity forbids.", "The onsets share the error of HSE06's gap. In our tests on 13 compounds of Ru, Rh or Os without moments, to which it gave under 2.3 eV, HSE06's gap was always wider than the measured one, by 0.35 eV on average.", "Coordinates of k are in the reciprocal axes of the conventional cell.", "The remaining notes are on the crystal's structure and ground state.", "The gap in r²SCAN is typically 20 to 30% too narrow, by our tests.", "With spin–orbit coupling a gap in r²SCAN is usually too narrow, so it needn't be nearer the real one than the gap without."], "caution": "Some of these results are doubtful; see the notes after them.", "structure": {"cell": {"a": 9.128, "b": 8.813, "c": 7.897, "beta": 95.57}, "sites": [["Rb", "4i", 0.1707, 0, 0.1808], ["Os", "4i", 0.3378, 0, 0.7491], ["O", "4i", 0.237, 0, 0.5548], ["O", "4i", 0.4869, 0, 0.3125], ["O", "8j", 0.1566, 0.3345, 0.136], ["F", "4i", 0.1235, 0, 0.8304]], "relaxed_in": "r²SCAN", "starting_structure": "a calculated one from the Alexandria database"}, "values": {"refractive_index_at_long_wavelengths": 1.72, "electronic_permittivity": 2.95, "refractive_index_at_589_nm": 1.77, "refractive_index_at_589_nm_by_polarisation": {"at 8° from a": 1.76, "along b": 1.77, "nearly perpendicular to the ab plane": 1.78}, "birefringence_at_long_wavelengths": 0.024, "birefringence_at_589_nm": 0.024, "abbe_number": 18, "onset_of_direct_absorption_at_1_per_μm_eV": 4.23, "onset_above_band_gap_eV": 0.02, "onset_of_direct_absorption_at_10_per_μm_eV": 4.26, "direct_absorption_at_589_nm_per_μm": 0, "efficiency_of_an_ideal_solar_cell_0.5_μm_thick_by_direct_absorption_percent": 0.0}, "ground_state": {"method": "r²SCAN", "program": "dft", "energy_above_hull_meV_per_atom": 0, "magnetic_order": "none"}, "notes_on_the_results": {"notes": ["Every transition is moved up by 1.18 eV, which makes the least direct gap 4.23 eV, as in HSE06. That is also its band gap, to within 0.02 eV.", "The transition across r²SCAN's least direct gap, at the zone-boundary point k = (0, 0, 0.5), is weak: its Kane energy 2|p|²/m is 0.04 eV, as a mean over polarisations. Several states lie at each end, and the Kane energy is summed over those at one end. The first transition at that point whose mean Kane energy is 1 eV or more lies 0.91 eV higher. But absorption is strong just above that gap, so the transition across the least direct gap doesn't describe the edge.", "The polarisations' onsets lie close together: their spread, from where one reaches 1 per μm to where all do, is 0.04 eV.", "Up to 11 eV, the mean ε₂, smoothed by 0.1 eV, has 7 peaks, of which the lowest in energy and the most prominent are 2.6 at 4.4 eV, 5.3 at 5.3 eV, 5.4 at 7.7 eV and 6.3 at 10.1 eV.", "Spin–orbit coupling, which is left out, narrows the least direct gap by 0.12 eV, and may move the onsets by as much."]}, "run_times": {"this_property": ["HSE06 single point with band energies (14 atoms, 18 k-points, bands at 6 k-points): 7 s on 16 vCPUs (AMD EPYC).", "r²SCAN single point with independent-particle optics (14 atoms, 60 k-points, 30-point k-mesh for the optics, 126 bands, k·p interpolation between the k-points): 36 s on 4 vCPUs (AMD EPYC).", "r²SCAN single point with independent-particle optics (14 atoms, 60 k-points, 1 k-point for the optics, 38 empty bands): 15 s on 4 vCPUs (AMD EPYC).", "Together these used 5.3 vCPU-minutes."]}}